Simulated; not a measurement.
{"formula": "Ti2Ru5SiB2", "space_group": "P4/mbm", "property": "Mössbauer parameters", "of": {"nucleus": "99Ru"}, "method": {"name": "r²SCAN", "program": "dft", "known_error": "In our tests its isomer shifts missed 11 measured ones by 0.06 mm/s on average, of a range of 1.9."}, "notes": ["The parameters are for atoms at rest. Velocities are for the γ ray of 89.4 keV. The coupling is eQVzz, for the excited level's tabulated quadrupole moment Q of +231 mb (Stone, IAEA, INDC(NDS)-0833, 2021). A site's number counts its element's sites in the structure's order.", "The isomer shift is against Ru metal, from the density at the nucleus by a straight line that is fitted to the measured shifts of 11 sites. Four of those are complex ions, which we calculated in salts of our own choice. We haven't compared this nucleus's calculated couplings with measured ones."], "structure": {"cell": {"a": 9.093, "c": 2.949}, "sites": [["Ti", "4g", 0.1747, 0.6747, 0], ["Ru", "2c", 0, 0.5, 0.5], ["Ru", "8j", 0.0715, 0.2093, 0.5], ["Si", "2a", 0, 0, 0], ["B", "4g", 0.3745, 0.8745, 0]], "relaxed_in": "r²SCAN", "starting_structure": "a calculated one from the Alexandria database"}, "values": {"sites": {"Ru1": {"isomer_shift_mm_per_s": -0.07, "quadrupole_coupling_mm_per_s": -0.37, "Vzz_1e21_V_per_m2": -4.84, "asymmetry": 0.09, "Vzz_axis": "at right angles to c"}, "Ru2": {"isomer_shift_mm_per_s": -0.22, "quadrupole_coupling_mm_per_s": -0.23, "Vzz_1e21_V_per_m2": -2.98, "asymmetry": 0.51, "Vzz_axis": "at right angles to c"}}, "mean_isomer_shift_mm_per_s": -0.19}, "ground_state": {"method": "r²SCAN", "program": "dft", "energy_above_hull_meV_per_atom": 0, "magnetic_order": "none"}, "notes_on_the_results": {"notes": ["At Ru2, a coarser mesh of k-points changes the quadrupole coupling by 0.04 mm/s.", "By Löwdin's projections, Ru1's d orbitals hold 7.27 electrons, and dxy + dx²−y² − (dxz + dyz)/2 − dz² is +0.16, with z along the axis of Vzz; Ru2's d orbitals hold 7.37 electrons, and dxy + dx²−y² − (dxz + dyz)/2 − dz² is +0.07, with z along the axis of Vzz. These counts move charge from anions to cations, so they compare only between sites with like neighbours, and to about 0.03 electron. A positive imbalance makes Vzz more positive, but uneven p orbitals, which aren't counted, often outweigh it."]}, "run_times": {"this_property": ["r²SCAN single point with electric field gradients, 2 runs (20 atoms): 11 s (352 k-points) and 22 s (750 k-points) on 16 vCPUs (AMD EPYC).", "r²SCAN single point (20 atoms, 352 k-points): 17 s on 16 vCPUs (AMD EPYC).", "Together these used 13 vCPU-minutes."]}}